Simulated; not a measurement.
{"formula": "RuSbO4", "space_group": "P2_1/c", "property": "phonon spectrum", "method": {"name": "harmonic phonons by finite displacements in r²SCAN", "program": "The DFT code for the forces and phonopy 4.13 for the interpolation, with our own scripts for the force constants and sums", "known_error": "In our tests of r²SCAN on magnetic insulators, mostly with a U, the highest optical frequency at Γ, without any longitudinal shift, was typically 1% from the measured one and at worst 35% (17 crystals), and the entropy, which lacks the spins' part, up to 22% too low (4)."}, "notes": ["The force constants are from frozen waves at 8 distinct wavevectors, on a superlattice that is at least 9 Å across.", "The LO–TO splitting is from Born charges and ε∞ found by perturbation theory with PBEsol+U, on the crystal as relaxed in PBEsol+U, with a U of 3.5 eV on Ru, so the longitudinal modes and the highest frequency are less sure than the rest.", "The optical frequencies at Γ are without the shift of the longitudinal modes.", "On a superlattice under 10 Å across the displacements may be off by 5% or more, since it has few of the long waves on which they rest.", "The sums over the modes are given whether or not the crystal survives to each temperature, and leave out anharmonicity, thermal expansion and the spins' part.", "An instability between the calculated wavevectors could be missed, as could a weak one to a uniform strain.", "The Debye temperature is that of a Debye spectrum with the same mean frequency, and can lie far from the usual one, which rests on the sound waves.", "The dispersion's lines are in the reciprocal axes of the conventional cell, and run from Γ up to the wave that doubles the primitive cell. A point with * is interpolated, which is least sure for the lowest branches, and can make a real mode imaginary. At ζ = 0 the longitudinal modes have their shift for that direction. On a superlattice under 10 Å across, a low mode with * can be off by half or more, as one was in our test of HfVGe.", "Wavevectors q are in the reciprocal axes of the conventional cell.", "The values leave out spin–orbit coupling.", "The remaining notes are on the crystal's structure and ground state.", "The magnetic orders were compared without spin–orbit coupling, which is strong on Ru, and can change which is lowest.", "r²SCAN can choose the wrong magnetic order, or give one to a crystal that really has none."], "caution": "The crystal's structure or ground state is in some doubt; see the notes after the results.", "values": {"has_imaginary_modes": false, "highest_frequency_cm-1": 750, "optical_frequencies_at_gamma_cm-1": [116, 162, 171, 182, 196, 210, 262, 266, 266, 270, 290, 301, 329, 335, 351, 356, 367, 484, 493, 508, 514, 542, 554, 562, 569, 593, 618, 623, 628, 677, 712, 726, 731], "highest_longitudinal_frequency_at_gamma_cm-1": 750, "frequencies_at_zone_boundary_cm-1": {"q = (1/2, 1/2, 1/2)": [97, 97, 135, 135, 177, 177, 200, 200, 238, 238, 244, 244, 275, 275, 300, 300, 350, 350, 377, 377, 484, 484, 508, 508, 544, 544, 566, 566, 613, 613, 626, 626, 719, 719, 724, 724], "q = (1/2, 0, 0)": [102, 118, 135, 150, 194, 198, 210, 224, 232, 235, 243, 251, 271, 279, 287, 289, 315, 327, 345, 361, 507, 508, 518, 526, 546, 554, 560, 564, 616, 617, 621, 633, 671, 715, 722, 725], "q = (0, 0, 1/2)": [117, 117, 133, 133, 200, 200, 218, 218, 230, 230, 249, 249, 291, 291, 300, 300, 304, 304, 351, 351, 494, 494, 522, 522, 550, 550, 564, 564, 579, 579, 664, 664, 699, 699, 720, 720], "q = (0, 1/2, 1/2)": [127, 127, 167, 167, 180, 180, 204, 204, 239, 239, 263, 263, 269, 269, 278, 278, 322, 322, 352, 352, 518, 518, 522, 522, 547, 547, 553, 553, 618, 618, 621, 621, 712, 712, 720, 720], "q = (0, 1/2, 0)": [129, 129, 151, 151, 169, 169, 209, 209, 222, 222, 253, 253, 277, 277, 300, 300, 334, 334, 366, 366, 493, 493, 522, 522, 540, 540, 548, 548, 562, 562, 656, 656, 711, 711, 740, 740], "q = (1/2, 0, 1/2)": [130, 130, 161, 161, 194, 194, 204, 204, 213, 213, 246, 246, 286, 286, 310, 310, 329, 329, 360, 360, 493, 493, 517, 517, 537, 537, 558, 558, 563, 563, 656, 656, 710, 710, 737, 737], "q = (1/2, 1/2, 0)": [141, 141, 161, 161, 182, 182, 213, 213, 236, 236, 253, 253, 274, 274, 291, 291, 327, 327, 344, 344, 501, 501, 509, 509, 545, 545, 560, 560, 570, 570, 653, 653, 701, 701, 726, 726]}, "dispersion_cm-1": {"(ζ, 0, 0)": {"ζ = 0": [0, 0, 0, 116, 162, 174, 182, 204, 210, 262, 266, 266, 271, 290, 304, 335, 335, 351, 363, 367, 484, 493, 508, 542, 554, 559, 569, 570, 593, 618, 623, 663, 677, 714, 726, 731], "ζ = 1/4*": [62, 71, 121, 146, 167, 167, 184, 209, 223, 242, 260, 266, 271, 294, 302, 324, 327, 334, 344, 366, 493, 500, 518, 533, 550, 559, 560, 567, 604, 617, 621, 652, 674, 715, 723, 728], "ζ = 1/2": [102, 118, 135, 150, 194, 198, 210, 224, 232, 235, 243, 251, 271, 279, 287, 289, 315, 327, 345, 361, 507, 508, 518, 526, 546, 554, 560, 564, 616, 617, 621, 633, 671, 715, 722, 725]}, "(0, ζ, 0)": {"ζ = 0": [0, 0, 0, 116, 162, 171, 192, 196, 215, 262, 266, 270, 270, 297, 301, 329, 344, 356, 367, 369, 484, 493, 510, 514, 542, 554, 562, 570, 593, 618, 628, 677, 699, 712, 731, 750], "ζ = 1/4*": [68, 95, 107, 144, 166, 168, 180, 206, 213, 257, 262, 271, 275, 284, 292, 318, 341, 346, 364, 369, 489, 492, 513, 520, 539, 548, 555, 561, 578, 583, 646, 668, 703, 717, 730, 748], "ζ = 1/2": [129, 129, 151, 151, 169, 169, 209, 209, 222, 222, 253, 253, 277, 277, 300, 300, 334, 334, 366, 366, 493, 493, 522, 522, 540, 540, 548, 548, 562, 562, 656, 656, 711, 711, 740, 740]}, "(0, 0, ζ)": {"ζ = 0": [0, 0, 0, 116, 162, 177, 182, 200, 210, 262, 266, 266, 273, 290, 302, 333, 335, 351, 357, 367, 484, 493, 508, 540, 542, 554, 569, 586, 593, 618, 623, 672, 677, 724, 726, 731], "ζ = 1/4*": [64, 69, 120, 148, 156, 177, 193, 196, 226, 245, 258, 271, 285, 292, 305, 317, 326, 329, 343, 365, 488, 495, 514, 530, 548, 556, 561, 577, 588, 591, 648, 673, 681, 717, 721, 728], "ζ = 1/2": [117, 117, 133, 133, 200, 200, 218, 218, 230, 230, 249, 249, 291, 291, 300, 300, 304, 304, 351, 351, 494, 494, 522, 522, 550, 550, 564, 564, 579, 579, 664, 664, 699, 699, 720, 720]}}, "density_of_states": {"bin_width_cm-1": 40, "percent_of_modes": [0, 1, 3, 6, 9, 8, 10, 9, 7, 2, 0, 0, 9, 11, 6, 3, 4, 6, 5]}, "mean_frequency_cm-1": 399, "mean_frequency_by_element_cm-1": {"Ru": 256, "Sb": 233, "O": 476}, "debye_temperature_of_the_mean_frequency_K": 765, "widest_gap_cm-1": 107, "branch_groups": [{"branches": 20, "range_cm-1": [0, 377], "kinetic_energy_percent": {"O": 44, "Sb": 28, "Ru": 27}}, {"branches": 16, "range_cm-1": [484, 750], "kinetic_energy_percent": {"O": 94}}], "zero_point_energy_meV_per_atom": 74.2, "vibrational_free_energy_meV_per_atom": {"50 K": 74, "100 K": 73, "200 K": 67, "298 K": 53, "600 K": -22, "1000 K": -176}, "vibrational_entropy_J_per_K_mol_atoms": {"50 K": 0.5, "100 K": 3.0, "200 K": 9.8, "298 K": 16.2, "600 K": 30.7, "1000 K": 42.8}, "isochoric_heat_capacity_J_per_K_mol_atoms": {"50 K": 1.6, "100 K": 6.2, "200 K": 13.7, "298 K": 18.1, "600 K": 22.8, "1000 K": 24.1}, "isochoric_specific_heat_at_298_K_J_per_g_K": 0.379, "mean_on_site_force_constant_N_per_m": {"Ru": 476, "Sb": 497, "O": 244}, "rms_displacement_along_one_axis_at_298_K_Å": {"Ru": 0.048, "Sb": 0.049, "O": 0.072}, "rms_displacement_along_one_axis_at_0_K_Å": {"Ru": 0.028, "Sb": 0.027, "O": 0.052}, "rms_displacement_by_axis_at_298_K_Å": {"Ru": {"a": 0.048, "b": 0.051, "c": 0.049}, "Sb": {"a": 0.05, "b": 0.051, "c": 0.049}, "O": {"a": 0.072, "b": 0.077, "c": 0.072}}}, "structure": {"cell": {"a": 5.576, "b": 4.647, "c": 5.612, "beta": 111.58}, "sites": [["Ru", "2a", 0, 0, 0], ["Sb", "2d", 0.5, 0, 0.5], ["O", "4e", 0.156, 0.1913, 0.3517], ["O", "4e", 0.3519, 0.6979, 0.6616]], "relaxed_in": "r²SCAN", "starting_structure": "a calculated one from the Alexandria database"}, "ground_state": {"method": "r²SCAN", "program": "dft", "energy_above_hull_meV_per_atom": 0, "magnetic_order": "antiferromagnetic"}, "notes_on_the_results": {"notes": ["The zone's boundary is listed only where a wave doubles the cell. The softest mode there has 59% of its kinetic energy on Sb, 28% on Ru and 13% on O. Sb moves furthest.", "The forces are those of its calculated antiferromagnetic order at 0 K.", "The remaining notes are on the crystal's structure and ground state.", "Without a U, the gap in r²SCAN of a compound with moments on an open d shell can be several times too narrow."]}, "run_times": {"this_property": ["r²SCAN single point, 92 runs (spin-polarised): from 38 s (24 atoms, 240 k-points) to 7.6 min (48 atoms, 120 k-points) on 16 vCPUs, summing to 4.6 h.", "PBEsol+U single point, 4 runs (24 atoms, spin-polarised): from 16 s (24 k-points, light settings) to 28 s (32 k-points) on 4 vCPUs (Intel Xeon), summing to 88 s.", "PBEsol+U single point (24 atoms, 144 k-points, spin-polarised): 35 s on 16 vCPUs (Intel Xeon).", "PBEsol+U search for the lowest filling of the orbitals, 2 runs (24 atoms, spin-polarised, light settings): 13 s (12 k-points) and 48 s (8 k-points) on 4 vCPUs (Intel Xeon).", "PBEsol+U relaxation (24 atoms, 32 k-points, spin-polarised, 5 steps): 15 s on 16 vCPUs (Intel Xeon).", "PBEsol+U single point with band energies, 3 runs (24 atoms, 144 k-points, spin-polarised): from 24 s (bands at 11 k-points) to 39 s (bands at 102 k-points) on 16 vCPUs (Intel Xeon), summing to 94 s.", "PBEsol+U DFPT permittivity and Born charges with their ground state (24 atoms, 105 k-points, further k-points of its own for the field's response, spin-polarised): 77 s on 16 vCPUs (Intel Xeon).", "phonopy, phonon spectrum and thermal properties from given force constants (12 atoms): 4 s on 4 vCPUs (AMD EPYC).", "phonopy, phonon density of states from given force constants (12 atoms): 2 s on 4 vCPUs (AMD EPYC).", "phonopy, phonon dispersion from given force constants (12 atoms): 2 s on 4 vCPUs (AMD EPYC).", "Together these used 75 vCPU-hours."]}}